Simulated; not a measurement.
{"formula": "La3MnAl3Sn2", "space_group": "P-62m", "property": "relaxed structure and formation energy", "method": {"name": "r²SCAN", "program": "dft", "known_error": "On magnetic metals in our tests, it missed measured formation enthalpies by 0.08 eV per atom and volumes by 2% on average. Its competing phases and elements may have used any of our builds. Put on one zero, their energies agreed within 0.13 meV per atom in nine of ten, but about one magnetic run in fifty ended in another state."}, "notes": ["A learned potential took the relaxation's first steps, and DFT finished it. No distortion of lower symmetry was looked for, except any that an order of spins or orbitals brings, so the crystal may be unstable against one.", "The values with spin–orbit coupling rest on a further run, with no atom moved and the spins started along c. All the others leave it out.", "The hull is built from a list of measured and predicted phases of these elements, in the same method. Most of those were relaxed by a learned potential and then loosely by DFT, which in a few left the potential's cell as it was.", "In our tests the cohesive energies of 22 transition metals missed by 0.4 eV per atom on average, and a compound carries its elements' errors in proportion.", "The states at the Fermi level are averaged over about 0.1 eV.", "Our list of phases has no other structure of this formula, so none was compared.", "r²SCAN puts grey tin, the reference for Sn, about 0.1 eV per atom too far below white tin, the metal (against the real difference in Mehl et al., arXiv:2010.07168). So a metal's formation energy can be about 0.1 eV too high for each Sn atom, as our fit to measured intermetallics also finds, with a wide scatter. That changes its energy above the hull only where elemental Sn is a competing phase.", "r²SCAN can give a metal moments that are too large, or that the real one lacks, and can choose the wrong order."], "structure": {"cell": {"a": 7.556, "c": 4.569}, "sites": [["La", "3f", 0.3968, 0, 0], ["Mn", "1a", 0, 0, 0], ["Al", "3g", 0.7805, 0, 0.5], ["Sn", "2d", "1/3", "2/3", 0.5]], "relaxed_in": "r²SCAN", "before_relaxation": {"source": "a guess, made by putting other elements into a known structure and scaling its cell", "space_group": "P-62m", "cell": {"a": 7.575, "c": 4.532}, "sites": [["La", "3f", 0.4037, 0, 0], ["Mn", "1a", 0, 0, 0], ["Al", "3g", 0.7732, 0, 0.5], ["Sn", "2d", "1/3", "2/3", 0.5]]}}, "values": {"formation_energy_eV_per_atom": -0.604, "energy_above_hull_meV_per_atom": 61, "cohesive_energy_eV_per_atom": 4.19, "band_gap_eV": 0.0, "states_at_fermi_level_per_eV_per_atom": 0.46, "unenhanced_sommerfeld_coefficient_mJ_per_K2_per_mol_of_atoms": 1.09, "density_g_per_cm3": 5.81, "volume_Å3_per_atom": 25.11, "magnetic_order": "antiferromagnetic", "kind_of_order_is_decided_in_this_method": true, "net_moment_μB_per_formula_unit": 0.0, "formation_energy_with_spin_orbit_eV_per_atom": -0.606, "band_gap_with_spin_orbit_eV": 0.0, "states_at_fermi_level_with_spin_orbit_per_eV_per_atom": 0.46, "dimensions_of_bonding": 3, "is_polar": false, "nearest_neighbours_Å": {"Mn–Al": 2.82, "La–Mn": 3.0, "Al–Sn": 3.04}, "neighbours": {"La": "1 Mn at 3.00 Å, 4 Sn at 3.25 Å, 6 Al (4 at 3.46 and 2 at 3.69 Å) and 4 La at 4.01 Å", "Mn": "6 Al at 2.82 Å and 3 La at 3.00 Å", "Al": "2 Mn at 2.82 Å, 2 Al at 2.87 Å, 2 Sn at 3.04 Å and 6 La (4 at 3.46 and 2 at 3.69 Å)", "Sn": "3 Al at 3.04 Å and 6 La at 3.25 Å"}, "lowest_mixture_of_other_formulas": [{"formula": "La3Al2Sn2", "space_group": "Immm", "share_of_atoms": 0.778, "formation_energy_eV_per_atom": -0.762, "structure_is_from": "Alexandria"}, {"formula": "MnAl", "space_group": "P4/mmm", "share_of_atoms": 0.222, "formation_energy_eV_per_atom": -0.324, "structure_is_from": "the Materials Project"}], "energy_above_that_mixture_meV_per_atom": 61}, "notes_on_the_results": {"notes": ["The formation energy is relative to double hcp La, antiferromagnetic δ-Mn (lower in r²SCAN than its usual form), fcc Al and grey Sn."]}, "run_times": {"relaxation_and_ground_state": ["The learned potential PET-OMat, first guess at the structure, which DFT may not use (9 atoms): 11 s on 4 vCPUs (AMD EPYC).", "r²SCAN single point, 6 runs (9 atoms, spin-polarised): from 16 s (45 k-points) to 45 s (539 k-points) on 4 vCPUs (AMD EPYC), summing to 2.8 min.", "r²SCAN single point, 4 runs (18 atoms, spin-polarised): from 14 s (135 k-points, light settings) to 23 s (294 k-points) on 16 vCPUs (AMD EPYC), summing to 79 s.", "r²SCAN relaxation, 2 runs (spin-polarised): 18 s (9 atoms, 200 k-points, 6 steps) and 18 s (18 atoms, 100 k-points, 4 steps) on 16 vCPUs (AMD EPYC).", "r²SCAN single point with band energies (18 atoms, 294 k-points, bands at 72 k-points, spin-polarised): 61 s on 16 vCPUs (AMD EPYC).", "r²SCAN single point with density of states (18 atoms, 4×4×4 k-mesh, 8×8×8 k-mesh for the density of states, spin-polarised): 39 s on 16 vCPUs (AMD EPYC).", "r²SCAN+SOC single point with density of states (18 atoms, 4×4×4 k-mesh, 8×8×8 k-mesh for the density of states): 65 s on 16 vCPUs (AMD EPYC).", "Together these used 87 vCPU-minutes."]}}